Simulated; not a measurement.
{"formula": "CsPb2VBr8", "space_group": "P-1", "property": "band gap", "method": {"name": "HSE06, without phonons or spin–orbit coupling, but for the values that name the coupling", "program": "dft", "known_error": "In our tests on 44 magnetic insulators of 3d metals, HSE06 missed the measured gap, mostly an edge of absorption, by 0.7 eV on average, and was usually too wide."}, "notes": ["Whether the gap is direct is judged in the zone of the magnetic cell, which is twice as large as the crystal's primitive cell and folds its bands.", "HSE06 can hold up moments and open a false gap in a compound that is really a metal, as many with one d electron or a mixed valence are.", "That is with the moments along c, and is only an estimate, since a magnet's band edges may be other states in the two methods.", "The remaining notes are on the crystal's structure and ground state.", "r²SCAN+U+rVV10 can choose the wrong magnetic order, or give one to a crystal that really has none."], "caution": "The crystal's structure or ground state is in some doubt; see the notes after the results.", "structure": {"cell": {"a": 7.072, "b": 6.951, "c": 8.53, "alpha": 71.8, "beta": 91.42, "gamma": 92.22}, "sites": [["Cs", "1a", 0, 0, 0], ["Pb", "2i", 0.4537, 0.4789, 0.2621], ["V", "1g", 0, 0.5, 0.5], ["Br", "2i", 0.0376, 0.4334, 0.219], ["Br", "2i", 0.2541, 0.7783, 0.4187], ["Br", "2i", 0.2462, 0.2391, 0.6215], ["Br", "2i", 0.4769, 0.7835, 0.9409]], "relaxed_in": "r²SCAN+U+rVV10 (U = 1 eV on V)", "starting_structure": "a calculated one from the Alexandria database"}, "values": {"band_gap_eV": 2.47, "gap_type": "indirect", "least_direct_gap_eV": 2.53, "band_gap_with_spin_orbit_eV": 2.45, "sizes_of_the_largest_moments_within_atomic_spheres_μB": {"V": 1.83}}, "ground_state": {"method": "r²SCAN+U+rVV10", "program": "dft", "energy_above_hull_meV_per_atom": 26, "band_gap_eV": 1.42, "band_gap_with_spin_orbit_eV": 1.4, "magnetic_order": "antiferromagnetic", "kind_of_order_is_decided_in_this_method": false}, "notes_on_the_results": {"notes": ["The gap with spin–orbit coupling is HSE06's, less the 0.02 eV that the coupling takes from the gap in r²SCAN+U+rVV10 on this structure.", "The remaining notes are on the crystal's structure and ground state.", "The magnetic order is undecided, since the lowest states are too close to rank with confidence.", "The gap depends on the order: in r²SCAN+U+rVV10 and on the same k-points, another state, with a net moment of 2.0 μB per formula unit, has a gap that is 0.17 eV narrower."]}, "run_times": {"this_property": ["HSE06 single point with band energies (24 atoms, 12 k-points, bands at 8 k-points, spin-polarised): 2.0 min on 32 vCPUs (Intel Xeon)."]}}